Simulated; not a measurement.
{"formula": "V3O3(PO4)2", "space_group": "P2_1/c", "property": "band gap", "method": {"name": "HSE06, without phonons or spin–orbit coupling", "program": "dft", "known_error": "In our tests on seven magnetic oxides of Ti or V, HSE06's gap was 0.9 to 2.2 eV wider than the measured one."}, "notes": ["HSE06 can hold up moments and open a false gap in a compound that is really a metal, as many with one d electron or a mixed valence are.", "Coordinates of k are in the reciprocal axes of the conventional cell.", "The remaining notes are on the crystal's structure and ground state.", "r²SCAN+U can choose the wrong magnetic order, or give one to a crystal that really has none.", "A U can give moments to a compound with one d electron that really has none, as it does the metal SrVO₃, and VO₂, whose ions really pair."], "caution": "The crystal's structure or ground state is in some doubt; see the notes after the results.", "values": {"band_gap_eV": 2.38, "gap_type": "direct", "valence_top_at": "zone-boundary point k = (0.5, 0, 0)", "conduction_bottom_at": "zone-boundary point k = (0.5, 0, 0)", "least_direct_gap_eV": 2.38, "sizes_of_the_largest_moments_within_atomic_spheres_μB": {"V": 0.81}}, "structure": {"cell": {"a": 11.947, "b": 6.722, "c": 9.965, "beta": 91.72}, "sites": [["V", "4e", 0.1688, 0.1922, 0.2291], ["V", "4e", 0.2493, 0.6711, 0.1331], ["V", "4e", 0.3287, 0.2033, 0.022], ["P", "4e", 0.0844, 0.7113, 0.8772], ["P", "4e", 0.4128, 0.713, 0.3892], ["O", "4e", 0.04, 0.2269, 0.1251], ["O", "4e", 0.088, 0.0024, 0.3306], ["O", "4e", 0.1239, 0.7285, 0.0261], ["O", "4e", 0.1541, 0.6509, 0.2907], ["O", "4e", 0.2475, 0.2444, 0.3791], ["O", "4e", 0.2497, 0.1025, 0.6324], ["O", "4e", 0.2532, 0.0275, 0.1289], ["O", "4e", 0.3397, 0.6544, 0.9753], ["O", "4e", 0.3737, 0.7331, 0.2401], ["O", "4e", 0.4072, 0.0045, 0.9277], ["O", "4e", 0.4652, 0.2124, 0.6013]], "relaxed_in": "r²SCAN+U (U = 1 eV on V)", "starting_structure": "a calculated one from the Alexandria database"}, "ground_state": {"method": "r²SCAN+U", "program": "dft", "energy_above_hull_meV_per_atom": 39, "band_gap_eV": 0.81, "magnetic_order": "ferromagnetic", "kind_of_order_is_decided_in_this_method": false}, "notes_on_the_results": {"notes": ["Both edges belong to the majority spin.", "The remaining notes are on the crystal's structure and ground state.", "The magnetic order is undecided, since the lowest states are too close to rank with confidence.", "The gap depends on the order: in r²SCAN+U and on the same k-points, another state, with opposed spins and no net moment, has a gap that is 0.06 eV wider."]}, "run_times": {"this_property": ["HSE06 single point with band energies (64 atoms, 8 k-points, bands at 4 k-points, spin-polarised): 1.8 min on 32 vCPUs (AMD EPYC)."]}}